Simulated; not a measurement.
{"formula": "Mo3Co3C", "space_group": "Fd-3m", "property": "Bader charges", "method": {"name": "r²SCAN, with Bader's analysis of the density", "program": "our DFT code", "known_error": "In our tests on over 100 crystals, our DFT code's and VASP's mean charges of an element differed by 0.01 e in the median, and by about 0.3 e at most, in perchlorates, where our DFT code's match a calculation with all the electrons."}, "notes": ["Sites are numbered by element in the order of the structure's list, and are given only where an element's atoms differ by 0.05 e or more.", "A Bader charge is not an oxidation state: in a salt it's usually smaller, and in an alloy it also counts how the atoms share the space.", "Our own script averages the atoms' charges, and gives any maximum of the density on a bond between two like atoms of a non-metal or metalloid to those atoms.", "Electrons between the atoms, as in an electride, count as an atom's unless the density has a maximum there.", "The remaining notes are on the crystal's structure and ground state.", "r²SCAN puts the magnetic metals Cr, Fe and Co too low in energy beside many of their compounds, so one that has been made can seem unstable, most of all where that element is among its competing phases.", "r²SCAN can give a metal moments that are too large, or that the real one lacks, and can choose the wrong order."], "structure": {"origin_choice": 2, "cell": {"a": 11.054}, "sites": [["Mo", "48f", 0.4282, 0.125, 0.125], ["Co", "16c", 0, 0, 0], ["Co", "32e", 0.2047, 0.2047, 0.2047], ["C", "16d", 0.5, 0.5, 0.5]], "relaxed_in": "r²SCAN", "starting_structure": "a calculated one from the Materials Project"}, "values": {"mean_charges_e": {"Mo": 0.78, "Co": -0.25, "C": -1.58}, "charges_of_unlike_sites_e": {"Co1": -0.21, "Co2": -0.27}, "mean_basin_volumes_Å3": {"Mo": 13.7, "Co": 11.4, "C": 9.2}}, "ground_state": {"method": "r²SCAN", "program": "our DFT code", "energy_above_hull_meV_per_atom": 60, "magnetic_order": "ferromagnetic"}, "run_times": {"this_property": ["Our DFT code, r²SCAN single point with Bader charges (28 atoms, 7×7×7 k-mesh, spin-polarised): 53 s on 16 vCPUs (AMD EPYC)."]}}